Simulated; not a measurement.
{"material": "amorphous SiO₂/largely crystalline HfO₂ with an oxide layer of 50% B and 50% Y", "family": "dipole layers between amorphous silica and largely crystalline hafnia", "design": {"dopant": "B", "codopant": "Y", "share": 50}, "added_cations_1e14_per_cm2": {"B": 3.63, "Y": 3.63}, "method": "Learned potentials made this structure. NEP89 quenched the two films, and PET-MAD relaxed them, and then, with every mass set to 25 u, melted the middle of the stack at 5000 K, held it at 3200 K for 4.5 ps, cooled it to 1400 K in 9 ps and then to 100 K, and relaxed it. r²SCAN at 500 eV (PAW, Γ point, dipole correction) then relaxed it for up to 12 steps, towards 0.12 eV/Å. Atoms tagged 0 stayed where the potentials put them, and those tagged 2 moved as one body. The undoped stacks' and crystalline oxides' values were calculated beforehand in the DFT code, with the same PAW files. A threshold shift is the vacuum step of a blank, which is the same stack with a layer of HfO₂, less this stack's.", "check_against_measurements": "This method missed its check: for six elements, differences between mean shifts were 0.32 V off, where 0.25 was allowed and predicting no change gives 0.44. That supports a large change's direction, and not its size. The other quantities are unchecked. No measured shift was compared for B. Measured with Y alone, in other stacks: −0.14 V for 0.1 nm of its oxide, and −0.22 V for 0.7 nm (Zheng et al., IEEE Transactions on Electron Devices, 2022).", "limits": "There is no silicon channel, gate metal or fixed charge, and the layer was put at the interface by hand. The potentials have no explicit long-range electrostatics. PET-MAD's energies favour large dipoles more than r²SCAN's do, so it probably exaggerates differences between layers. The slab's free faces can set its gap. The melt's height is fixed by an assumed volume for each oxide, which the added thickness mostly repeats.", "note": "This is one small glass. Its step scatters from glass to glass by 0.6 to 1.2 V, depending on the layer, so only the mean of many is a prediction. A state's shares are as the DFT code divides it among the atoms, and another division would give other shares.", "zero_of_the_shifts": "The blank only adds HfO₂ to HfO₂, which should shift nothing, yet its vacuum step lies 0.26 ± 0.05 V from that of the stack with no layer, for an unknown cause. So the zero of these shifts is unsure by about that much, and those from the blank were mostly more negative than the measured ones. This layer's mean shift is negative from the blank and positive from the stack with no layer, so the calculation doesn't show which way it moves a threshold.", "threshold_shift_of_all_cells_V": {"mean": -0.194, "standard_error": 0.08, "cells": 128, "mean_from_the_stack_with_no_layer": 0.071}, "r2SCAN": {"vacuum_step_hafnia_less_silica_eV": -0.441, "slab_gap_eV": 4.364, "highest_filled_state_shares": {"O": 0.95, "Si": 0.0, "Hf": 0.04, "B": 0.0, "Y": 0.0}, "lowest_empty_state_shares": {"O": 0.58, "Si": 0.08, "Hf": 0.23, "B": 0.02, "Y": 0.09}, "threshold_shift_V": -1.151, "largest_force_left_eV_per_angstrom": 0.067, "dopants": {"B": {"effective_coordination_number": 2.99, "oxygen_bond_angstrom": 1.372, "share_of_its_oxygens_on_Si": 0.5, "share_of_its_oxygens_on_Hf": 0.42}, "Y": {"effective_coordination_number": 4.99, "oxygen_bond_angstrom": 2.253, "share_of_its_oxygens_on_Si": 0.28, "share_of_its_oxygens_on_Hf": 0.67}}, "Si_O_Si_bridges": 43, "oxygens_on_one_Si": 10, "O_O_bonds": 0}, "structure_from_the_learned_potentials": {"cell_angstrom": [10.5, 10.5, 29.0], "elements": "O O O Si O O Si O O Si Si Si O O Si Si O Si O Si O Si Si Si O O Si O Si O O O Si Si O O Si O O Si O O Si O O O O O O O O O O Si O Si Si O O Si O O O O O O O O Si O O O O O O O Hf Hf Hf Hf Hf Hf O Hf O Hf O O O O Hf O Hf O O O Hf O O Hf O O O O O O Hf Hf O O O O Hf Hf O O O O O O O O O O Hf O O O O O Hf Hf Hf Hf O Hf O Hf O O O O O Hf O O O B O Y Y O Y Y O O O O B O B O O B", "tags": "10010000100000111011110111110010001010000100001011110011000110000111010121122221211111121222112222112211111121212121211121222121221122221212122111111111111111111111", "positions_angstrom": [[0.817, 10.391, 12.94], [1.394, 6.51, 7.485], [8.62, 4.161, 5.228], [0.754, 6.852, 11.243], [8.257, 10.079, 8.767], [5.277, 7.773, 5.699], [3.845, 8.242, 6.267], [9.301, 0.424, 6.666], [4.967, 8.336, 10.187], [4.896, 7.31, 8.978], [1.675, 0.043, 8.853], [8.517, 4.153, 8.356], [9.757, 8.275, 7.399], [2.667, 0.768, 7.816], [8.401, 10.001, 10.403], [7.106, 2.077, 11.152], [6.21, 4.821, 10.228], [6.628, 7.547, 6.553], [4.159, 5.905, 9.419], [3.342, 2.712, 14.196], [4.222, 3.015, 10.036], [8.765, 6.488, 13.256], [4.367, 3.67, 6.27], [5.682, 8.875, 11.518], [9.89, 9.524, 10.79], [10.092, 6.543, 12.311], [7.594, 4.867, 11.028], [1.5, 8.247, 11.631], [2.022, 5.938, 6.102], [6.277, 7.185, 8.12], [7.238, 9.086, 11.126], [3.202, 4.806, 6.136], [3.911, 0.792, 6.806], [8.727, 9.536, 7.317], [8.218, 0.934, 11.12], [3.847, 7.892, 7.871], [0.858, 9.747, 11.489], [3.892, 2.138, 5.848], [4.679, 3.568, 7.86], [0.535, 7.675, 8.205], [0.061, 2.708, 6.396], [5.905, 1.832, 12.24], [7.195, 4.681, 5.898], [7.486, 8.92, 6.485], [1.434, 8.998, 8.449], [0.747, 5.16, 5.386], [7.764, 1.711, 18.007], [3.81, 9.864, 6.025], [0.255, 6.997, 9.694], [7.802, 3.412, 11.719], [8.536, 7.839, 14.058], [4.675, 2.819, 15.031], [7.202, 4.192, 7.436], [10.064, 4.243, 6.047], [7.644, 6.034, 12.123], [3.007, 5.336, 12.654], [5.148, 2.332, 8.788], [7.341, 6.294, 5.837], [0.371, 0.977, 8.652], [4.623, 4.611, 10.303], [1.885, 0.054, 10.464], [2.702, 7.331, 5.513], [9.688, 4.899, 7.498], [8.979, 2.593, 8.472], [5.714, 4.137, 5.42], [1.85, 5.678, 11.571], [4.288, 4.833, 11.851], [8.612, 4.925, 9.769], [9.943, 1.676, 7.52], [5.352, 7.811, 12.699], [5.21, 1.019, 7.801], [4.858, 10.228, 11.941], [9.957, 0.877, 23.772], [9.833, 7.147, 19.837], [1.111, 9.668, 18.213], [1.208, 3.27, 21.756], [2.96, 4.687, 22.238], [1.208, 2.024, 23.344], [8.214, 7.269, 23.348], [9.97, 5.752, 18.409], [6.46, 4.688, 22.237], [8.214, 3.213, 19.678], [2.041, 1.974, 14.868], [8.083, 8.338, 19.654], [3.088, 2.027, 19.411], [2.823, 0.332, 18.286], [3.007, 7.158, 19.986], [8.219, 8.518, 21.765], [8.241, 4.554, 18.173], [1.21, 5.798, 21.957], [9.961, 9.933, 22.25], [1.211, 8.519, 21.764], [1.218, 3.057, 19.478], [3.155, 10.317, 16.33], [9.964, 8.565, 23.727], [2.959, 8.567, 23.72], [8.209, 2.022, 23.342], [2.958, 3.32, 23.713], [4.012, 8.684, 14.471], [6.706, 5.96, 17.419], [9.958, 3.318, 23.718], [4.709, 0.549, 21.954], [8.39, 9.48, 18.075], [9.953, 9.673, 20.136], [6.474, 9.487, 20.212], [5.422, 2.134, 17.86], [4.759, 8.434, 19.609], [2.991, 5.948, 18.438], [4.711, 5.802, 21.949], [10.004, 4.445, 20.085], [6.457, 3.318, 23.708], [2.938, 4.474, 19.99], [2.957, 9.935, 22.247], [4.876, 9.077, 16.388], [2.964, 6.124, 23.766], [6.478, 4.392, 20.16], [8.211, 0.545, 21.958], [8.619, 6.89, 17.344], [6.377, 10.333, 15.794], [1.126, 1.674, 17.842], [2.959, 0.879, 23.769], [3.418, 6.63, 13.546], [1.207, 0.547, 21.959], [4.707, 3.275, 21.754], [6.459, 9.936, 22.246], [6.432, 1.889, 19.928], [6.461, 6.125, 23.765], [6.454, 7.168, 19.145], [8.215, 3.27, 21.756], [8.212, 5.798, 21.954], [9.892, 0.325, 18.344], [4.774, 3.383, 19.557], [4.708, 2.025, 23.338], [4.712, 7.271, 23.344], [9.96, 6.123, 23.77], [9.961, 4.685, 22.242], [3.699, 1.437, 13.073], [1.211, 7.27, 23.349], [4.802, 4.891, 18.09], [6.462, 8.567, 23.718], [2.91, 9.687, 20.047], [4.71, 8.524, 21.762], [6.457, 0.878, 23.767], [1.15, 8.285, 19.684], [4.75, 9.947, 18.256], [1.062, 4.364, 17.926], [8.885, 5.212, 14.3], [8.159, 4.366, 15.108], [9.768, 0.43, 16.269], [8.168, 8.852, 15.935], [2.46, 10.342, 14.26], [1.201, 6.904, 18.103], [0.163, 2.31, 15.932], [6.52, 2.148, 15.908], [9.894, 1.965, 19.611], [8.632, 3.075, 15.309], [6.984, 4.681, 15.759], [4.082, 7.527, 17.704], [6.513, 1.7, 18.589], [6.318, 7.595, 16.261], [4.836, 1.017, 12.387], [2.662, 4.086, 13.632], [6.525, 2.139, 9.63], [4.284, 7.689, 13.562]]}, "structure_after_r2SCAN": {"cell_angstrom": [10.5, 10.5, 29.0], "elements": "O O O Si O O Si O O Si Si Si O O Si Si O Si O Si O Si Si Si O O Si O Si O O O Si Si O O Si O O Si O O Si O O O O O O O O O O Si O Si Si O O Si O O O O O O O O Si O O O O O O O Hf Hf Hf Hf Hf Hf O Hf O Hf O O O O Hf O Hf O O O Hf O O Hf O O O O O O Hf Hf O O O O Hf Hf O O O O O O O O O O Hf O O O O O Hf Hf Hf Hf O Hf O Hf O O O O O Hf O O O B O Y Y O Y Y O O O O B O B O O B", "tags": "10010000100000111011110111110010001010000100001011110011000110000111010121122221211111121222112222112211111121212121211121222121221122221212122111111111111111111111", "positions_angstrom": [[0.724, 10.456, 12.866], [1.394, 6.51, 7.485], [8.62, 4.161, 5.228], [0.813, 6.883, 11.206], [8.257, 10.079, 8.767], [5.277, 7.773, 5.699], [3.845, 8.242, 6.267], [9.301, 0.424, 6.666], [4.958, 8.368, 10.155], [4.896, 7.31, 8.978], [1.675, 0.043, 8.853], [8.517, 4.153, 8.356], [9.757, 8.275, 7.399], [2.667, 0.768, 7.816], [8.402, 9.987, 10.395], [7.124, 2.07, 11.153], [6.246, 4.801, 10.21], [6.628, 7.547, 6.553], [4.19, 5.9, 9.421], [3.312, 2.753, 14.085], [4.238, 3.018, 10.04], [8.834, 6.554, 13.179], [4.367, 3.67, 6.27], [5.687, 8.891, 11.485], [9.895, 9.496, 10.727], [10.168, 6.53, 12.259], [7.626, 4.863, 11.02], [1.519, 8.293, 11.615], [2.022, 5.938, 6.102], [6.277, 7.185, 8.12], [7.246, 9.063, 11.096], [3.202, 4.806, 6.136], [3.911, 0.792, 6.806], [8.727, 9.536, 7.317], [8.226, 0.916, 11.122], [3.847, 7.892, 7.871], [0.835, 9.771, 11.448], [3.892, 2.138, 5.848], [4.679, 3.568, 7.86], [0.535, 7.675, 8.205], [0.061, 2.708, 6.396], [5.935, 1.841, 12.257], [7.195, 4.681, 5.898], [7.486, 8.92, 6.485], [1.434, 8.998, 8.449], [0.747, 5.16, 5.386], [7.732, 1.814, 17.768], [3.81, 9.864, 6.025], [0.266, 7.003, 9.679], [7.835, 3.406, 11.704], [8.601, 7.956, 13.872], [4.648, 2.926, 14.887], [7.202, 4.192, 7.436], [10.064, 4.243, 6.047], [7.696, 6.044, 12.09], [3.042, 5.373, 12.599], [5.148, 2.332, 8.788], [7.341, 6.294, 5.837], [0.371, 0.977, 8.652], [4.658, 4.609, 10.304], [1.89, 0.075, 10.454], [2.702, 7.331, 5.513], [9.688, 4.899, 7.498], [8.979, 2.593, 8.472], [5.714, 4.137, 5.42], [1.947, 5.741, 11.468], [4.354, 4.855, 11.853], [8.636, 4.926, 9.76], [9.943, 1.676, 7.52], [5.352, 7.816, 12.647], [5.21, 1.019, 7.801], [4.885, 10.259, 11.873], [9.956, 0.958, 23.516], [9.851, 7.211, 19.562], [1.131, 9.658, 17.96], [1.207, 3.351, 21.5], [2.96, 4.768, 21.981], [1.207, 2.106, 23.087], [8.213, 7.35, 23.091], [9.929, 5.791, 18.121], [6.459, 4.769, 21.98], [8.186, 3.288, 19.427], [2.018, 2.027, 14.758], [8.112, 8.407, 19.402], [3.086, 2.125, 19.189], [2.835, 0.413, 18.106], [3.072, 7.267, 19.761], [8.218, 8.6, 21.508], [8.17, 4.657, 17.942], [1.209, 5.879, 21.7], [9.96, 10.014, 21.994], [1.21, 8.6, 21.507], [1.168, 3.13, 19.206], [3.183, 10.428, 16.158], [9.963, 8.647, 23.47], [2.958, 8.648, 23.464], [8.208, 2.103, 23.086], [2.956, 3.401, 23.456], [3.965, 8.774, 14.322], [6.7, 6.09, 17.173], [9.957, 3.399, 23.461], [4.708, 0.63, 21.697], [8.391, 9.574, 17.839], [9.97, 9.727, 19.888], [6.512, 9.582, 19.96], [5.401, 2.248, 17.62], [4.812, 8.572, 19.382], [3.12, 6.118, 18.205], [4.71, 5.883, 21.692], [9.999, 4.523, 19.819], [6.456, 3.4, 23.451], [2.884, 4.574, 19.656], [2.956, 10.017, 21.99], [4.926, 9.242, 16.18], [2.963, 6.206, 23.509], [6.465, 4.466, 19.914], [8.21, 0.626, 21.701], [8.613, 6.998, 17.116], [6.397, 10.491, 15.524], [1.156, 1.668, 17.679], [2.958, 0.96, 23.512], [3.426, 6.651, 13.521], [1.206, 0.628, 21.702], [4.706, 3.356, 21.497], [6.458, 10.017, 21.989], [6.401, 1.967, 19.693], [6.46, 6.206, 23.508], [6.46, 7.266, 18.912], [8.214, 3.351, 21.499], [8.211, 5.879, 21.697], [9.927, 0.378, 18.119], [4.758, 3.468, 19.299], [4.707, 2.106, 23.081], [4.711, 7.352, 23.087], [9.959, 6.204, 23.513], [9.96, 4.766, 21.985], [3.687, 1.457, 12.986], [1.21, 7.351, 23.092], [4.856, 5.004, 17.836], [6.461, 8.648, 23.461], [2.92, 9.769, 19.815], [4.709, 8.605, 21.505], [6.456, 0.96, 23.51], [1.153, 8.305, 19.445], [4.809, 10.094, 18.043], [0.683, 4.191, 17.488], [8.994, 5.337, 14.27], [8.179, 4.47, 14.962], [9.787, 0.557, 16.068], [8.193, 9.035, 15.697], [2.364, 10.386, 14.187], [1.253, 6.811, 17.894], [0.162, 2.522, 15.828], [6.543, 2.267, 15.685], [9.87, 2.028, 19.37], [8.609, 3.17, 15.131], [6.97, 4.802, 15.52], [4.142, 7.689, 17.465], [6.482, 1.784, 18.355], [6.344, 7.762, 16.026], [4.849, 1.033, 12.352], [2.61, 4.115, 13.517], [6.523, 2.122, 9.635], [4.263, 7.734, 13.486]]}, "run_times": ["melt and quench of 2 cells with the learned potential PET-MAD, 64 runs (164 atoms): 2,114 to 5,485 s each on 4 vCPUs (AMD EPYC, Intel Xeon).", "r²SCAN relaxation, 128 runs (164 atoms): 118 to 1,173 s each on 16 vCPUs (AMD EPYC, Intel Xeon).", "HSE06 single point, 4 runs (164 atoms): 602 to 1,145 s each on 16 vCPUs (Intel Xeon)."]}